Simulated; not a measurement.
{"formula": "Ba3Sr2Al5Sn", "space_group": "P-6m2", "property": "plasma frequency and Fermi velocity", "method": {"name": "r²SCAN", "program": "The DFT code and BoltzTraP2 26.3.1", "known_error": "In our tests on 28 metals, its plasma frequencies missed the measured ones by 13% in the median and were mostly too high, most of all in the magnets Fe and FeSn, at 1.7 and 2.6 times the measured."}, "notes": ["BoltzTraP2 interpolated the bands from 64 irreducible k-points. The sums over the Fermi surface are at 300 K, without spin–orbit coupling. The plasma frequency is Drude's, unscreened. All electrons are taken to have one mean free path λ, which isn't calculated. Correlations that make electrons heavier are left out."], "structure": {"cell": {"a": 5.971, "c": 11.099}, "sites": [["Ba", "1a", 0, 0, 0], ["Ba", "2h", "1/3", "2/3", 0.199], ["Sr", "2i", "2/3", "1/3", 0.3305], ["Al", "2g", 0, 0, 0.3205], ["Al", "3k", 0.1764, 0.8236, 0.5], ["Sn", "1e", "2/3", "1/3", 0]], "relaxed_in": "r²SCAN", "starting_structure": "a calculated one from the Open Quantum Materials Database"}, "values": {"plasma_frequency_eV": 2.17, "rms_fermi_velocity_1e5_m_per_s": 4.32, "resistivity_times_mean_free_path_1e-16_ohm_m2": 48.1, "lowest_plasma_frequency_eV": 1.9, "highest_plasma_frequency_eV": 2.29, "resistivity_times_mean_free_path_along_best_axis_1e-16_ohm_m2": 42.1, "resistivity_times_mean_free_path_along_worst_axis_1e-16_ohm_m2": 67.2}, "ground_state": {"method": "r²SCAN", "program": "dft", "energy_above_hull_meV_per_atom": 16, "magnetic_order": "none"}, "notes_on_the_results": {"notes": ["The plasma frequency is 2.29 eV in the ab plane and 1.90 along c, with a root mean square of 2.17. On their own k-mesh, these sums have 0.30 states per eV and atom at the Fermi level.", "The resistivity times λ is 42.1 × 10⁻¹⁶ Ω m² in the ab plane and 67.2 along c, with a harmonic mean of 48.1."]}, "run_times": {"this_property": ["r²SCAN single point with band energies (11 atoms, 196 k-points, bands at 30 k-points): 18 s on 4 vCPUs (AMD EPYC).", "r²SCAN single point with band energies, 2 runs (11 atoms, 196 k-points): 11 s (bands at 64 k-points) and 22 s (bands at 320 k-points) on 16 vCPUs (AMD EPYC).", "BoltzTraP2, band interpolation and Boltzmann transport, 2 runs (11 atoms, 6 bands): 3 s (30 irreducible k-points) and 3 s (64 irreducible k-points) on 4 vCPUs (Intel Xeon).", "Together these used 10 vCPU-minutes."]}}